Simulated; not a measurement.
{"formula": "Ca8Pd2Ag", "space_group": "Cm", "property": "plasma frequency and Fermi velocity", "method": {"name": "r²SCAN", "program": "The DFT code and BoltzTraP2 26.3.1", "known_error": "In our tests on 28 metals, its plasma frequencies missed the measured ones by 13% in the median and were mostly too high, most of all in the magnets Fe and FeSn, at 1.7 and 2.6 times the measured."}, "notes": ["BoltzTraP2 interpolated the bands from 1328 irreducible k-points. The sums over the Fermi surface are at 300 K, without spin–orbit coupling. The plasma frequency is Drude's, unscreened. All electrons are taken to have one mean free path λ, which isn't calculated. Correlations that make electrons heavier are left out."], "structure": {"cell": {"a": 8.94, "b": 13.245, "c": 6.136, "beta": 105.91}, "sites": [["Ca", "2a", 0, 0, 0], ["Ca", "2a", 0.2589, 0, 0.6082], ["Ca", "4b", 0.1257, 0.2712, 0.7991], ["Ca", "4b", 0.3304, 0.3673, 0.3882], ["Ca", "4b", 0.4251, 0.1336, 0.2032], ["Pd", "4b", 0.1305, 0.1867, 0.3067], ["Ag", "2a", 0.6279, 0, 0.9489]], "relaxed_in": "r²SCAN", "starting_structure": "a calculated one from the Alexandria database"}, "values": {"plasma_frequency_eV": 2.63, "rms_fermi_velocity_1e5_m_per_s": 3.5, "resistivity_times_mean_free_path_1e-16_ohm_m2": 27.1, "lowest_plasma_frequency_eV": 2.54, "highest_plasma_frequency_eV": 2.73, "resistivity_times_mean_free_path_along_best_axis_1e-16_ohm_m2": 25.4, "resistivity_times_mean_free_path_along_worst_axis_1e-16_ohm_m2": 28.8}, "ground_state": {"method": "r²SCAN", "program": "dft", "energy_above_hull_meV_per_atom": 71, "magnetic_order": "none"}, "notes_on_the_results": {"notes": ["The plasma frequency is 2.73 eV at 7° from the normal to the bc plane, 2.61 along b and 2.54 at 7° from c, with a root mean square of 2.63. On their own k-mesh, these sums have 0.69 states per eV and atom at the Fermi level.", "The resistivity times λ is 25.4 × 10⁻¹⁶ Ω m² at 3° from the normal to the bc plane, 27.2 at 3° from c and 28.8 along b, with a harmonic mean of 27.1."]}, "run_times": {"this_property": ["r²SCAN single point with band energies, 7 runs (11 atoms, 150 k-points): from 41 s (bands at 69 k-points) to 2.9 min (bands at 1,328 k-points) on 16 vCPUs (Intel Xeon), summing to 9.9 min.", "BoltzTraP2, band interpolation and Boltzmann transport, 4 runs (11 atoms, 8 bands): from 2 s (69 irreducible k-points) to 6 s (1,328 irreducible k-points) on 4 vCPUs (AMD EPYC), summing to 15 s.", "Together these used 2.7 vCPU-hours."]}}